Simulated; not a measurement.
{"formula": "CuGaTe2", "space_group": "I-42d", "property": "Seebeck coefficient against doping and temperature", "of": {"carriers": "holes"}, "method": {"name": "Boltzmann equation at a constant relaxation time, on HSE06's bands with spin–orbit coupling, as our own script fitted them to its levels and r²SCAN's", "program": "The DFT code and BoltzTraP2 26.3.1", "known_error": "In our tests on 16 doped crystals with gaps under 1 eV in r²SCAN, it missed 66 measured coefficients by 20 μV/K in the median, and nine in ten by under 70."}, "notes": ["BoltzTraP2 interpolated the bands from 173 k-points that symmetry leaves distinct, and misses further points near the edges by about 2 meV.", "Each mass is that of one parabolic band with as many holes and the same conductivity or Seebeck coefficient.", "The values without an axis are for grains of all orientations side by side.", "While one sign of carrier conducts, the coefficient depends on how the relaxation time changes with energy, and not on its length. The second set of values has scattering in proportion to the density of states, which in doped crystals missed measurements by more, nearly always falling short, and sometimes had the wrong sign.", "Doping only moves the Fermi level in the static crystal's bands, which is crude at 10²¹ per cm³. Phonon drag and polarons are left out, and whether the crystal can be so doped or so heated isn't calculated.", "The remaining notes are on the crystal's structure and ground state.", "r²SCAN+rVV10 puts Cu's and Ag's filled d levels too high, so such a compound's gap is typically 0.6 to 1.1 eV too narrow, and can close.", "With spin–orbit coupling a gap in r²SCAN+rVV10 is usually too narrow, so it needn't be nearer the real one than the gap without."], "caution": "Some of these results are doubtful; see the notes after them.", "structure": {"cell": {"a": 6.002, "c": 11.954}, "sites": [["Cu", "4a", 0, 0, 0], ["Ga", "4b", 0, 0, 0.5], ["Te", "8d", 0.2382, 0.25, 0.125]], "relaxed_in": "r²SCAN+rVV10", "starting_structure": "a calculated one from the Materials Project"}, "values": {"net_doping_per_cm3": [1e+18, 1e+19, 1e+20, 1e+21], "seebeck_coefficient_microvolt_per_K": {"300 K": [420, 231, 86, 28], "600 K": [524, 328, 154, 56], "900 K": [587, 392, 208, 83]}, "seebeck_coefficient_with_scattering_by_density_of_states_microvolt_per_K": {"300 K": [339, 165, 47, 7], "600 K": [451, 258, 96, 15], "900 K": [510, 317, 138, 26]}, "seebeck_coefficient_by_axis_microvolt_per_K": {"a": {"300 K": [422, 232, 85, 29], "600 K": [524, 328, 154, 56], "900 K": [587, 392, 208, 83]}, "c": {"300 K": [416, 230, 86, 27], "600 K": [524, 328, 155, 54], "900 K": [586, 391, 207, 82]}}, "conductivity_over_relaxation_time_1e18_per_ohm_m_s": {"300 K": [0.073, 0.71, 6.4, 49], "600 K": [0.066, 0.65, 6.1, 48], "900 K": [0.061, 0.6, 5.8, 47]}, "conductivity_over_relaxation_time_by_axis_1e18_per_ohm_m_s": {"a": {"300 K": [0.073, 0.72, 6.4, 49], "600 K": [0.066, 0.65, 6.1, 49], "900 K": [0.061, 0.6, 5.8, 47]}, "c": {"300 K": [0.073, 0.71, 6.3, 48], "600 K": [0.065, 0.65, 6.1, 47], "900 K": [0.06, 0.6, 5.7, 46]}}, "undoped_seebeck_coefficient_microvolt_per_K": {"600 K": -314, "900 K": -164}, "undoped_seebeck_coefficient_with_scattering_by_density_of_states_microvolt_per_K": {"600 K": -742, "900 K": -337}, "undoped_seebeck_coefficient_by_axis_microvolt_per_K": {"a": {"600 K": -349, "900 K": -199}, "c": {"600 K": -236, "900 K": -85}}, "undoped_conductivity_over_relaxation_time_1e18_per_ohm_m_s": {"600 K": 3.5e-05, "900 K": 0.0037}, "undoped_conductivity_over_relaxation_time_by_axis_1e18_per_ohm_m_s": {"a": {"600 K": 3.6e-05, "900 K": 0.0038}, "c": {"600 K": 3.2e-05, "900 K": 0.0033}}, "undoped_carriers_of_each_sign_per_cm3": {"600 K": 200000000000000.0, "900 K": 2.5e+16}, "fermi_level_below_the_valence_band_top_eV": {"300 K": [-0.05, 0.01, 0.13, 0.45], "600 K": [-0.17, -0.05, 0.11, 0.44], "900 K": [-0.32, -0.14, 0.07, 0.42]}, "conductivity_mass_in_electron_masses": {"300 K": [0.39, 0.39, 0.44, 0.58], "600 K": [0.43, 0.43, 0.46, 0.59], "900 K": [0.46, 0.47, 0.49, 0.6]}, "seebeck_mass_in_electron_masses": {"300 K": [0.57, 0.58, 0.65, 0.93], "600 K": [0.63, 0.64, 0.69, 0.94], "900 K": [0.7, 0.7, 0.74, 0.96]}, "highest_power_factor_over_relaxation_time_1e10_W_per_m_K2_s": {"300 K": 4.9, "600 K": 15, "900 K": 32}, "doping_at_that_power_factor_per_cm3": {"300 K": 4e+19, "600 K": 3e+20, "900 K": 1e+21}, "seebeck_coefficient_at_that_power_factor_microvolt_per_K": {"300 K": 127, "600 K": 100, "900 K": 83}, "with_a_coefficient_of_at_least_100_microvolt_per_K": {"highest_power_factor_over_relaxation_time_1e10_W_per_m_K2_s": {"900 K": 32}, "doping_at_that_power_factor_per_cm3": {"900 K": 6e+20}, "seebeck_coefficient_at_that_power_factor_microvolt_per_K": {"900 K": 100}}, "gap_of_these_bands_eV": 1.18}, "ground_state": {"method": "r²SCAN+rVV10", "program": "dft", "energy_above_hull_meV_per_atom": 0, "magnetic_order": "none"}, "notes_on_the_results": {"notes": ["The bands are r²SCAN's, corrected by a fit to HSE06's own levels at 35 k-points. Near the edges the fit misses a point that is left out of it by about 4 meV, on average.", "The bands have a gap of 1.18 eV, against a gap of 0.61 eV in r²SCAN with spin–orbit coupling.", "Within 0.3 eV of their top, the valence bands have maxima at Γ (one valley) and at Γ (one valley, 0.02 eV lower).", "The undoped values hang on the gap, and the coefficient above all on the assumption that electrons and holes have the same relaxation time. At 600 and 900 K they hold only for a perfect crystal, since a real one's defects can outnumber so few carriers. At 600 K the coefficient can be tens of μV/K off, since the sums count no state over 18 kT from the Fermi level. At 300 K the gap is too wide for the sums to give them.", "The highest power factor is sought among the dopings of 10¹⁷ to 10²¹ per cm³ that give the coefficient the carriers' own sign, and leave the Fermi level within 0.5 eV of the gap. At 900 K it is still rising at one of those limits. At 900 K its coefficient is under 100 μV/K in size, so the carriers' own conduction of heat would leave a poor thermoelectric.", "The remaining notes are on the crystal's structure and ground state.", "Learned potentials relaxed some other structures of this formula and put them higher, and DFT didn't calculate them, so one may still be lower."]}, "run_times": {"this_property": ["r²SCAN single point, 2 runs (8 atoms): 11 s (75 k-points) and 11 s (200 k-points) on 4 vCPUs (AMD EPYC).", "r²SCAN single point with band energies, 2 runs (8 atoms, 5×5×5 k-mesh): 10 s (bands at 3 k-points) and 25 s (bands at 70 k-points) on 4 vCPUs (AMD EPYC).", "r²SCAN+SOC single point with band energies, 6 runs (8 atoms, 5×5×5 k-mesh): from 33 s (bands at 4 k-points) to 92 s (bands at 95 k-points) on 16 vCPUs, summing to 5.2 min.", "r²SCAN+SOC single point with band energies (8 atoms, 5×5×5 k-mesh, bands at 2 k-points): 60 s on 4 vCPUs (AMD EPYC).", "Gaussian-process model of a hybrid's correction to the bands, 3 runs: 1 to 2 s each on 4 vCPUs (AMD EPYC), summing to 5 s.", "HSE06+SOC single point with band energies, 2 runs (8 atoms, 16 k-points, light settings): 6.8 min (bands at 18 k-points) and 11 min (bands at 12 k-points) on 16 vCPUs.", "BoltzTraP2, band interpolation and Boltzmann transport (8 atoms, 14 bands, 173 irreducible k-points): 10 s on 4 vCPUs (AMD EPYC).", "BoltzTraP2, band interpolation and search for valleys (8 atoms, 14 bands, 173 irreducible k-points): 9 s on 4 vCPUs (AMD EPYC).", "Together these used 6.2 vCPU-hours."]}}